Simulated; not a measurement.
{"formula": "Sc3BiAsO", "space_group": "P2_1/m", "property": "plasma frequency and Fermi velocity", "method": {"name": "r²SCAN", "program": "The DFT code and BoltzTraP2 26.3.1", "known_error": "In our tests on 28 metals, its plasma frequencies missed the measured ones by 13% in the median and were mostly too high, most of all in the magnets Fe and FeSn, at 1.7 and 2.6 times the measured."}, "notes": ["BoltzTraP2 interpolated the bands from 574 irreducible k-points. The sums over the Fermi surface are at 300 K, without spin–orbit coupling. The plasma frequency is Drude's, unscreened. All electrons are taken to have one mean free path λ, which isn't calculated. Correlations that make electrons heavier are left out."], "structure": {"cell": {"a": 8.311, "b": 3.884, "c": 8.339, "beta": 101.19}, "sites": [["Sc", "2e", 0.0804, 0.25, 0.3527], ["Sc", "2e", 0.3471, 0.25, 0.9882], ["Sc", "2e", 0.6258, 0.25, 0.3396], ["Bi", "2e", 0.6704, 0.25, 0.7158], ["As", "2e", 0.1483, 0.25, 0.6794], ["O", "2e", 0.5914, 0.25, 0.0857]], "relaxed_in": "r²SCAN", "starting_structure": "a calculated one from the Alexandria database"}, "values": {"plasma_frequency_eV": 2.06, "rms_fermi_velocity_1e5_m_per_s": 2.94, "resistivity_times_mean_free_path_1e-16_ohm_m2": 36.5, "lowest_plasma_frequency_eV": 1.42, "highest_plasma_frequency_eV": 2.46, "resistivity_times_mean_free_path_along_best_axis_1e-16_ohm_m2": 27.0, "resistivity_times_mean_free_path_along_worst_axis_1e-16_ohm_m2": 63.1}, "ground_state": {"method": "r²SCAN", "program": "dft", "energy_above_hull_meV_per_atom": 98, "magnetic_order": "none"}, "notes_on_the_results": {"notes": ["The plasma frequency is 2.46 eV along b, 2.15 normal to the bc plane and 1.42 along c, with a root mean square of 2.06. On their own k-mesh, these sums have 0.41 states per eV and atom at the Fermi level.", "The resistivity times λ is 27.0 × 10⁻¹⁶ Ω m² along b, 34.3 at 3° from the normal to the bc plane and 63.1 at 3° from c, with a harmonic mean of 36.5."]}, "run_times": {"this_property": ["r²SCAN single point with band energies, 5 runs (12 atoms, 150 k-points): from 14 s (bands at 217 k-points) to 46 s (bands at 574 k-points) on 16 vCPUs, summing to 2.5 min.", "BoltzTraP2, band interpolation and Boltzmann transport, 3 runs (12 atoms, 5 bands): from 3 s (88 irreducible k-points) to 4 s (574 irreducible k-points) on 4 vCPUs (AMD EPYC), summing to 11 s.", "Together these used 40 vCPU-minutes."]}}